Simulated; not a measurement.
{"formula": "CsB3O5", "space_group": "P2_12_12_1", "property": "refractive index and optical absorption", "method": {"name": "r²SCAN by independent particles, moved to HSE06's gap, without excitons, local fields, phonons or spin–orbit coupling", "program": "dft", "known_error": "In our tests on 54 crystals with direct gaps over 1.2 eV, it missed the refractive index measured below the gap by 3% on average, while Abbe numbers were about a quarter too high, and absorption near the edge was often only half the measured."}, "notes": ["The onsets share the error of HSE06's gap. In our tests on 19 crystals other than halides to which it gave over 6 eV, HSE06 missed the measured gap, mostly an edge of absorption, by 0.65 eV on average, and was usually too narrow.", "The remaining notes are on the crystal's structure and ground state.", "The gap in r²SCAN is typically 20 to 30% too narrow, by our tests."], "values": {"refractive_index_at_long_wavelengths": 1.57, "electronic_permittivity": 2.45, "refractive_index_at_589_nm": 1.58, "refractive_index_at_589_nm_by_polarisation": {"along a": 1.57, "along b": 1.6, "along c": 1.56}, "birefringence_at_long_wavelengths": 0.038, "birefringence_at_589_nm": 0.039, "abbe_number": 79, "onset_of_direct_absorption_at_1_per_μm_eV": 7.82, "onset_above_band_gap_eV": 0.6, "onset_of_direct_absorption_at_10_per_μm_eV": 8.48, "direct_absorption_at_589_nm_per_μm": 0, "efficiency_of_an_ideal_solar_cell_0.5_μm_thick_by_direct_absorption_percent": 0.0}, "measured": ["Measured: size of the birefringence 0.0608 (single crystal, at 532 nm)."], "structure": {"cell": {"a": 6.047, "b": 8.48, "c": 9.599}, "sites": [["Cs", "4a", 0.0072, 0.2359, 0.1326], ["B", "4a", 0.0306, 0.9255, 0.8038], ["B", "4a", 0.071, 0.1472, 0.6445], ["B", "4a", 0.2364, 0.6275, 0.033], ["O", "4a", 0.0447, 0.7697, 0.7745], ["O", "4a", 0.0891, 0.5619, 0.944], ["O", "4a", 0.1277, 0.4804, 0.6026], ["O", "4a", 0.1682, 0.03, 0.7387], ["O", "4a", 0.2502, 0.2159, 0.5608]], "relaxed_in": "r²SCAN", "starting_structure": "a measured one from the Crystallography Open Database"}, "ground_state": {"method": "r²SCAN", "program": "dft", "energy_above_hull_meV_per_atom": 0, "magnetic_order": "none"}, "notes_on_the_results": {"notes": ["Every transition is moved up by 1.10 eV, which makes the least direct gap 7.25 eV, as in HSE06. The band gap in HSE06 is 7.21 eV, and without phonons nothing is absorbed between the two.", "The transition across r²SCAN's least direct gap, at Γ, is forbidden or nearly so: its Kane energy 2|p|²/m is under 0.01 eV. The first transition at that point whose mean Kane energy is 1 eV or more lies 0.51 eV higher.", "Direct absorption that is under 1 per μm, but can still matter in a thick piece, begins at the least direct gap of 7.25 eV.", "Some polarisation reaches 1 per μm at 7.78 eV, and at 7.91 eV all of them do, a spread of 0.13 eV. By axis, it is first reached at 7.78 eV along a, 7.91 eV along b and 7.80 eV along c.", "Up to 14 eV, the mean ε₂, smoothed, has a peak of 2.2 at 9.8 eV."]}, "run_times": {"this_property": ["HSE06 single point with band energies (36 atoms, 12 k-points, bands at 7 k-points): 66 s on 16 vCPUs (AMD EPYC).", "r²SCAN single point with independent-particle optics, 2 runs (36 atoms, 54 k-points): 18 s (1 k-point for the optics, 73 empty bands) and 3.3 min (113 empty bands) on 16 vCPUs (AMD EPYC).", "Together these used 75 vCPU-minutes."]}}